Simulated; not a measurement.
{"formula": "Pr3Ga3Ge2O10S3", "space_group": "P-62c", "property": "relaxed structure and ground state", "method": {"name": "PBE", "program": "VASP 6.6.1", "in_general": "The crystal is relaxed with density functional theory in VASP, a plane-wave PAW code, using PBE, a GGA functional, with spin. DFT starts from a learned potential's guess (PET-MAD or PET-OMat) where that lies near the starting structure, and from the starting structure too where the guess goes far. A few collinear magnetic orders are tried wherever a moment survives, and the relaxation keeps the starting symmetry unless such an order lowers it. All this is at 0 K, for perfectly ordered crystals, without zero-point energy, spin–orbit coupling, a Hubbard U or long-range dispersion forces. VASP gives the energies, forces and stresses, and our own optimiser moves the atoms and the cell, with the stress corrected for the finite cutoff.", "caveats": ["Holding 4f in the core can leave false steps in formation energy against La and Lu, which keep it in the valence. We haven't measured them in PBE. A frozen 4f shell overstates the lanthanides' contraction. In our r²SCAN tests against measured cells, insulators' volumes were typically 2% too large with Pr or Nd and 1 to 2% too small with Dy to Tm, against 0.5% too large with Y, La or Lu.", "Pr's filled 4f level can really lie above the anions' bands, and narrow the gap greatly. Pr₂O₃'s measured optical gap is 3.9 eV (quoted by Boust et al., arXiv:2110.00400), while in our test HSE06 gave 5.3 with that shell frozen.", "The starting structure is from Yan et al., Dalton Transactions, 2025, doi:10.1039/d5dt01100k, with one misprinted coordinate corrected.", "Our PAW files hold the 4f electrons of Pr in the core, as those of a trivalent ion, so its 4f moments and levels are left out unless a method treats that shell by name."]}, "notes": ["Pr is calculated as trivalent, with its 4f electrons held in the core, so their moment and levels are left out."], "structure": {"cell": {"a": 10.208, "c": 7.456}, "sites": [["Pr", "6h", 0.0304, 0.3873, 0.25], ["Ga", "6g", 0.8106, 0, 0], ["Ge", "4f", "1/3", "2/3", 0.0066], ["O", "2c", "1/3", "2/3", 0.25], ["O", "6g", 0.1791, 0, 0], ["O", "12i", 0.1585, 0.505, 0.5366], ["S", "6h", 0.0228, 0.6949, 0.25]], "relaxed_in": "PBE", "starting_structure": "a measured one, from a paper's table", "before_relaxation": {"space_group": "P-62c", "cell": {"a": 10.092, "c": 7.425}, "sites": [["Pr", "6h", 0.0239, 0.3814, 0.25], ["Ga", "6g", 0.8094, 0, 0], ["Ge", "4f", "1/3", "2/3", 0.0114], ["O", "2c", "1/3", "2/3", 0.25], ["O", "6g", 0.1764, 0, 0], ["O", "12i", 0.16, 0.5033, 0.5342], ["S", "6h", 0.0163, 0.6903, 0.25]]}}, "values": {"volume_Å3_per_atom": 16.02, "density_g_per_cm3": 5.1, "formation_energy_eV_per_atom": -2.098, "band_gap_eV": 3.03, "magnetic_order_without_4f_moments": "none"}, "notes_on_the_results": {"notes": ["Relaxed Pr₃Ga₃Ge₂O₁₀S₃: space group P-62c, 42 atoms in the primitive cell, 16.02 Å³ per atom, 5.10 g/cm³", "Neighbours: Pr has 7 O at 2.37 to 2.98 Å and 2 S at 3.15 and 3.18 Å [1 more S at 3.95 Å]. Ga has 2 O at 1.88 Å (114° apart) and 2 S at 2.28 Å [GaO₂S₂ tetrahedron, angles 104 to 114°]. Ge has 4 O (3 at 1.75 and 1 at 1.81 Å) [GeO₄, with angles of 101 and 117°]. O1 has 2 Ge at 1.81 Å (180° apart) and 3 Pr at 2.98 Å. O2 has 2 Ga at 1.88 Å (126° apart) and 2 Pr at 2.73 Å. O3 has 1 Ge at 1.75 Å and 2 Pr at 2.37 and 2.48 Å. S has 2 Ga at 2.28 Å (110° apart) and 2 Pr at 3.15 and 3.18 Å. The shortest Ga–Ga distance is 3.35 Å, Pr–Ge 3.49 Å, Ge–Ge 3.63 Å, Pr–Ga 3.67 Å and Pr–Pr 3.77 Å.", "Formation energy: −2.098 eV per atom, from double hcp Pr (space group P6_3/mmc), α-Ga (space group Cmce), Ge (space group Fd-3m), O₂ molecules and orthorhombic S₈ (space group Fddd).", "Holding 4f in the core can leave false steps in formation energy against La and Lu, which keep it in the valence. We haven't measured them in PBE. A frozen 4f shell overstates the lanthanides' contraction. In our r²SCAN tests against measured cells, insulators' volumes were typically 2% too large with Pr or Nd and 1 to 2% too small with Dy to Tm, against 0.5% too large with Y, La or Lu. Pr's filled 4f level can really lie above the anions' bands, and narrow the gap greatly. Pr₂O₃'s measured optical gap is 3.9 eV (quoted by Boust et al., arXiv:2110.00400), while in our test HSE06 gave 5.3 with that shell frozen.", "Magnetism: no moments survive from a start with parallel spins. Pr's 4f moment is left out, since its 4f electrons are held in the core.", "Band gap (PBE): 3.03 eV. Whether it is direct is left open, since the calculated cell is nearly 2 copies of a smaller one, whose bands it folds together."]}, "run_times": {"this_calculation": ["The learned potential PET-OMat, first guess at the structure, which DFT may not use (42 atoms): 14 s on 4 vCPUs (AMD EPYC).", "VASP, PBE single point, 2 runs (42 atoms): 2.1 min (12 k-points, spin-polarised, light settings) and 7.4 min (36 k-points) on 32 vCPUs.", "The learned potential PET-OMat, finite-difference Hessian to precondition DFT's relaxation (42 atoms): 9 s on 4 vCPUs (AMD EPYC).", "VASP, PBE relaxation (42 atoms, 12 k-points, 3 steps): 6.5 min on 32 vCPUs (AMD EPYC).", "VASP, PBE single point with band energies (42 atoms, 3×3×3 k-mesh, bands at 36 k-points): 14 min on 32 vCPUs (AMD EPYC).", "Together these used 16 vCPU-hours."]}}